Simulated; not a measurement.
{"formula": "Sc5Ga2Sn", "space_group": "I4/mcm", "property": "Mössbauer parameters", "of": {"nucleus": "119Sn"}, "method": {"name": "r²SCAN", "program": "dft", "known_error": "In our tests its isomer shifts missed 27 measured ones by 0.12 mm/s on average, and its splittings were typically a quarter off, and too large for tin(II)."}, "notes": ["The parameters are for atoms at rest. Velocities are for the γ ray of 23.87 keV. The splitting has the sign of eQVzz, for the excited level's tabulated quadrupole moment Q of −132 mb (Stone, IAEA, INDC(NDS)-0833, 2021).", "The hyperfine field rests on the calculated magnetic order, leaves out its orbital and dipolar parts, and isn't given as a value. At Sb in Pd₂MnSb it was 15% too large (Phys. Rev. C 13, OSTI 7362589).", "The isomer shift is against CaSnO₃ or SnO₂, from the density at the nucleus by a straight line that is fitted to the measured shifts of 27 sites. How well it ranks similar crystals hasn't been tested.", "Spin–orbit coupling is left out, which can move the gradients at and beside Sn. In our tests it moved some heavy elements' by next to nothing, and Bi's in Bi₂Se₃ by over half.", "The gradients are those of the magnetic state, whose order, uneven filling of the orbitals or slight distortion can give a site a gradient or an asymmetry that the structure's symmetry forbids."], "caution": "The crystal's structure or ground state is in some doubt; see the notes after the results.", "values": {"sites": {"Sn": {"isomer_shift_mm_per_s": 1.69, "quadrupole_splitting_mm_per_s": -0.16, "Vzz_1e21_V_per_m2": 1.93, "asymmetry": 0, "Vzz_axis": "along c (towards a neighbouring Sc)", "contact_hyperfine_field_T": null}}}, "structure": {"cell": {"a": 7.346, "c": 12.839}, "sites": [["Sc", "4c", 0, 0, 0], ["Sc", "16l", 0.1604, 0.6604, 0.1437], ["Ga", "8h", 0.3674, 0.8674, 0], ["Sn", "4a", 0, 0, 0.25]], "relaxed_in": "r²SCAN", "starting_structure": "a calculated one from the Alexandria database"}, "ground_state": {"method": "r²SCAN", "program": "dft", "energy_above_hull_meV_per_atom": 0, "magnetic_order": "ferromagnetic", "kind_of_order_is_decided_in_this_method": false}, "notes_on_the_results": {"notes": ["At Sn the calculation gives a contact hyperfine field of −3.5 T, counted as positive along the crystal's net spin moment.", "By Löwdin's projections, Sn's valence shell holds 1.42 s and 3.61 p electrons, of which the p orbital along the axis of Vzz holds 1.19 electrons, and the two across it 1.21 each on average. These counts move charge from anions to cations, so they compare only between sites with like neighbours, and to about 0.03 electron. In our tests an imbalance of under 0.2 electron followed the gradient poorly. In a few test crystals an s electron was worth about +3.6 mm/s of shift, and a p electron −0.4.", "The remaining notes are on the crystal's structure and ground state.", "The magnetic order is undecided, since the lowest states are too close to rank with confidence. DFT often gives a metal weak moments that the real one lacks, so this one's may not be real."]}, "run_times": {"this_property": ["r²SCAN single point with electric field gradients, 2 runs (16 atoms, spin-polarised): 28 s (245 k-points) and 65 s (600 k-points) on 16 vCPUs (AMD EPYC).", "r²SCAN single point (16 atoms, 245 k-points, spin-polarised): 43 s on 16 vCPUs (AMD EPYC).", "Together these used 36 vCPU-minutes."]}}